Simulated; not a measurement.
{"material": "amorphous SiO₂/largely crystalline HfO₂ with an oxide layer of 75% In and 25% V", "family": "dipole layers between amorphous silica and largely crystalline hafnia", "design": {"dopant": "In", "codopant": "V", "share": 25}, "added_cations_1e14_per_cm2": {"In": 5.44, "V": 1.81}, "method": "Learned potentials made this structure. NEP89 quenched the two films, and PET-MAD relaxed them, and then, with every mass set to 25 u, melted the middle of the stack at 5000 K, held it at 3200 K for 4.5 ps, cooled it to 1400 K in 9 ps and then to 100 K, and relaxed it. r²SCAN at 500 eV (PAW, Γ point, dipole correction) then relaxed it for up to 12 steps, towards 0.12 eV/Å. Atoms tagged 0 stayed where the potentials put them, and those tagged 2 moved as one body. The undoped stacks' and crystalline oxides' values were calculated beforehand in the DFT code, with the same PAW files. A threshold shift is the vacuum step of a blank, which is the same stack with a layer of HfO₂, less this stack's.", "check_against_measurements": "This method missed its check: for six elements, differences between mean shifts were 0.32 V off, where 0.25 was allowed and predicting no change gives 0.44. That supports a large change's direction, and not its size. The other quantities are unchecked. No measured shift was compared for In. No measured shift was compared for V.", "limits": "There is no silicon channel, gate metal or fixed charge, and the layer was put at the interface by hand. The potentials have no explicit long-range electrostatics. PET-MAD's energies favour large dipoles more than r²SCAN's do, so it probably exaggerates differences between layers. The slab's free faces can set its gap. The melt's height is fixed by an assumed volume for each oxide, which the added thickness mostly repeats.", "note": "This is one small glass. Its step scatters from glass to glass by 0.6 to 1.2 V, depending on the layer, so only the mean of many is a prediction. A state's shares are as the DFT code divides it among the atoms, and another division would give other shares.", "zero_of_the_shifts": "The blank only adds HfO₂ to HfO₂, which should shift nothing, yet its vacuum step lies 0.26 ± 0.05 V from that of the stack with no layer, for an unknown cause. So the zero of these shifts is unsure by about that much, and those from the blank were mostly more negative than the measured ones. This layer's mean shift is negative from the blank and positive from the stack with no layer, so the calculation doesn't show which way it moves a threshold.", "threshold_shift_of_all_cells_V": {"mean": -0.093, "standard_error": 0.066, "cells": 123, "mean_from_the_stack_with_no_layer": 0.174}, "r2SCAN": {"vacuum_step_hafnia_less_silica_eV": -1.006, "slab_gap_eV": 1.875, "highest_filled_state_shares": {"Si": 0.0, "O": 0.94, "Hf": 0.05, "In": 0.01, "V": 0.0}, "lowest_empty_state_shares": {"Si": 0.0, "O": 0.25, "Hf": 0.03, "In": 0.0, "V": 0.72}, "threshold_shift_V": 0.045, "largest_force_left_eV_per_angstrom": 0.082, "dopants": {"In": {"effective_coordination_number": 4.96, "oxygen_bond_angstrom": 2.146, "share_of_its_oxygens_on_Si": 0.32, "share_of_its_oxygens_on_Hf": 0.68}, "V": {"effective_coordination_number": 3.87, "oxygen_bond_angstrom": 1.726, "share_of_its_oxygens_on_Si": 0.0, "share_of_its_oxygens_on_Hf": 1.0}}, "Si_O_Si_bridges": 44, "oxygens_on_one_Si": 8, "O_O_bonds": 0}, "structure_from_the_learned_potentials": {"cell_angstrom": [10.5, 10.5, 29.0], "elements": "Si O Si O O Si Si O Si O O O O Si O Si O O O O Si O Si O O Si Si Si O O O O Si O O Si O O O Si O O O Si O Si O O O O O O O Si Si O O O O O O O Si Si Si O Si O O Si O O Hf Hf Hf Hf Hf O O O Hf Hf O Hf Hf O O O O O O Hf O O O O O O Hf Hf O Hf O O O O O O Hf O O O Hf O Hf O Hf Hf O O O O O Hf O Hf O O O O O Hf Hf O Hf Hf O O O O O O O O O O O In V V O O O O O O In In O O O In O In In O", "tags": "1111001010010000000001011110000101010010101000101011001100011111111100112221222221112211211212121111121211121212221211212212121212211221211121221111111111111111111111", "positions_angstrom": [[7.305, 4.832, 9.019], [5.587, 2.112, 11.555], [2.219, 0.521, 13.245], [0.132, 8.049, 12.869], [0.617, 8.298, 5.687], [5.634, 7.336, 8.367], [5.905, 3.732, 11.521], [6.863, 6.361, 8.817], [9.685, 8.665, 11.669], [8.092, 10.269, 7.763], [0.619, 5.64, 5.822], [4.87, 7.966, 9.617], [3.835, 1.949, 5.196], [0.667, 4.243, 6.652], [4.625, 6.351, 7.541], [8.202, 0.136, 6.168], [4.425, 3.103, 7.438], [7.179, 9.641, 5.357], [0.771, 4.534, 8.251], [8.822, 2.155, 8.397], [4.677, 1.736, 8.276], [6.278, 4.037, 9.965], [8.435, 2.931, 7.03], [2.452, 9.215, 9.82], [7.134, 3.742, 12.553], [3.336, 5.767, 11.368], [4.321, 1.154, 11.179], [1.352, 7.004, 6.283], [7.817, 1.752, 6.046], [5.42, 7.312, 5.195], [9.778, 3.491, 6.33], [10.402, 9.203, 10.318], [3.579, 0.453, 5.839], [1.3, 3.228, 11.532], [2.006, 3.444, 6.22], [3.807, 8.709, 10.575], [9.753, 10.49, 5.688], [1.272, 7.04, 7.916], [3.502, 7.414, 11.628], [5.799, 8.831, 5.761], [4.577, 10.035, 11.124], [2.869, 7.014, 5.734], [3.293, 1.414, 12.387], [7.788, 0.97, 8.811], [6.238, 1.427, 8.6], [0.658, 9.84, 6.184], [8.69, 4.962, 9.859], [2.009, 0.063, 5.63], [0.402, 6.283, 10.222], [0.725, 9.852, 7.793], [7.788, 0.518, 10.336], [9.128, 1.929, 14.04], [3.978, 0.544, 7.417], [3.627, 3.347, 6.042], [9.485, 5.909, 10.877], [0.995, 1.046, 9.818], [5.976, 8.555, 7.354], [4.214, 4.76, 5.443], [7.401, 4.099, 7.553], [9.93, 5.091, 12.256], [8.736, 9.71, 12.452], [3.885, 1.713, 9.71], [0.917, 4.365, 12.632], [1.369, 5.841, 9.03], [0.53, 1.791, 11.208], [4.61, 4.798, 11.745], [1.031, 9.954, 9.406], [8.781, 7.317, 11.266], [4.566, 9.791, 5.278], [4.319, 6.324, 5.938], [0.85, 0.666, 12.35], [2.786, 5.572, 9.833], [6.779, 4.386, 22.273], [9.366, 2.633, 23.372], [4.116, 9.635, 23.364], [4.107, 3.454, 16.876], [9.368, 9.632, 23.369], [8.22, 0.886, 23.797], [5.37, 6.134, 21.789], [2.648, 6.135, 21.984], [1.532, 4.386, 22.276], [5.595, 9.659, 19.689], [4.072, 9.296, 18.314], [0.058, 1.454, 15.428], [9.366, 6.132, 23.371], [5.41, 4.389, 23.748], [6.624, 0.821, 13.674], [0.606, 4.395, 19.806], [0.16, 7.888, 23.738], [3.186, 1.315, 17.416], [4.289, 7.175, 14.797], [1.533, 7.886, 22.268], [10.363, 10.1, 15.928], [8.218, 4.386, 23.8], [1.45, 0.96, 19.934], [0.159, 4.381, 23.746], [9.443, 0.722, 19.257], [8.454, 6.044, 18.743], [7.714, 7.888, 18.015], [0.2, 9.699, 19.732], [3.554, 3.649, 18.736], [6.782, 7.881, 22.27], [1.087, 7.842, 20.209], [2.645, 2.638, 21.988], [6.637, 0.868, 20.134], [5.148, 2.361, 15.387], [2.675, 4.418, 16.102], [0.121, 2.628, 21.79], [10.437, 6.275, 19.525], [7.9, 6.132, 21.978], [5.792, 4.74, 16.787], [5.367, 2.644, 21.788], [6.783, 0.886, 22.27], [2.645, 9.636, 21.976], [8.094, 1.077, 12.234], [5.409, 0.887, 23.737], [0.123, 2.539, 19.172], [7.662, 1.211, 18.325], [8.219, 7.879, 23.797], [8.856, 7.861, 16.288], [7.895, 2.637, 21.983], [2.969, 7.889, 23.795], [6.016, 7.488, 16.936], [4.116, 2.637, 23.374], [0.445, 2.455, 17.208], [1.53, 0.885, 22.27], [6.698, 8.032, 19.994], [2.969, 0.884, 23.795], [8.696, 3.043, 18.691], [0.118, 9.637, 21.784], [5.41, 7.886, 23.741], [0.453, 8.346, 16.769], [7.285, 4.401, 18.281], [2.969, 4.389, 23.805], [4.118, 6.136, 23.374], [4.329, 8.565, 16.324], [5.368, 9.631, 21.781], [6.952, 9.797, 18.129], [2.145, 5.486, 12.513], [6.517, 4.334, 20.056], [0.125, 6.131, 21.791], [2.373, 8.509, 16.04], [0.159, 0.881, 23.744], [7.892, 9.633, 21.988], [1.845, 1.241, 14.645], [0.641, 6.853, 15.126], [1.482, 9.666, 18.184], [6.015, 6.129, 15.266], [6.175, 1.034, 15.265], [2.912, 0.262, 18.618], [5.209, 10.148, 15.662], [7.645, 6.046, 14.045], [6.132, 2.539, 18.082], [2.742, 9.519, 13.317], [0.713, 6.418, 17.729], [9.496, 2.18, 11.342], [9.241, 7.304, 14.31], [0.667, 4.866, 16.172], [9.083, 4.5, 16.033], [0.562, 3.917, 14.128], [4.022, 0.725, 19.877], [8.642, 4.021, 14.039], [7.598, 1.194, 16.279], [4.955, 2.769, 19.833], [2.223, 7.663, 13.932], [9.624, 8.427, 18.64]]}, "structure_after_r2SCAN": {"cell_angstrom": [10.5, 10.5, 29.0], "elements": "Si O Si O O Si Si O Si O O O O Si O Si O O O O Si O Si O O Si Si Si O O O O Si O O Si O O O Si O O O Si O Si O O O O O O O Si Si O O O O O O O Si Si Si O Si O O Si O O Hf Hf Hf Hf Hf O O O Hf Hf O Hf Hf O O O O O O Hf O O O O O O Hf Hf O Hf O O O O O O Hf O O O Hf O Hf O Hf Hf O O O O O Hf O Hf O O O O O Hf Hf O Hf Hf O O O O O O O O O O O In V V O O O O O O In In O O O In O In In O", "tags": "1111001010010000000001011110000101010010101000101011001100011111111100112221222221112211211212121111121211121212221211212212121212211221211121221111111111111111111111", "positions_angstrom": [[7.244, 4.815, 9.008], [5.373, 2.268, 11.569], [2.057, 0.585, 13.13], [0.254, 7.934, 12.507], [0.617, 8.298, 5.687], [5.634, 7.336, 8.367], [5.758, 3.841, 11.497], [6.863, 6.361, 8.817], [9.724, 8.569, 11.452], [8.092, 10.269, 7.763], [0.619, 5.64, 5.822], [4.859, 7.991, 9.607], [3.835, 1.949, 5.196], [0.667, 4.243, 6.652], [4.625, 6.351, 7.541], [8.202, 0.136, 6.168], [4.425, 3.103, 7.438], [7.179, 9.641, 5.357], [0.771, 4.534, 8.251], [8.822, 2.155, 8.397], [4.677, 1.736, 8.276], [6.166, 4.076, 9.933], [8.435, 2.931, 7.03], [2.434, 9.275, 9.8], [6.92, 4.032, 12.554], [3.233, 5.845, 11.339], [4.238, 1.211, 11.13], [1.352, 7.004, 6.283], [7.817, 1.752, 6.046], [5.42, 7.312, 5.195], [9.778, 3.491, 6.33], [10.325, 9.307, 10.171], [3.579, 0.453, 5.839], [1.23, 3.313, 11.496], [2.006, 3.444, 6.22], [3.795, 8.767, 10.543], [9.753, 10.49, 5.688], [1.272, 7.04, 7.916], [3.401, 7.484, 11.567], [5.799, 8.831, 5.761], [4.559, 10.093, 11.101], [2.869, 7.014, 5.734], [3.06, 1.436, 12.184], [7.788, 0.97, 8.811], [6.238, 1.427, 8.6], [0.658, 9.84, 6.184], [8.642, 4.882, 9.823], [2.009, 0.063, 5.63], [0.344, 6.261, 10.175], [0.725, 9.852, 7.793], [7.816, 0.474, 10.337], [9.039, 2.11, 13.866], [3.978, 0.544, 7.417], [3.627, 3.347, 6.042], [9.418, 5.877, 10.793], [1.023, 1.111, 9.789], [5.976, 8.555, 7.354], [4.214, 4.76, 5.443], [7.401, 4.099, 7.553], [9.828, 5.118, 12.202], [8.793, 9.473, 12.483], [3.832, 1.725, 9.65], [0.81, 4.429, 12.598], [1.342, 5.845, 9.009], [0.463, 1.903, 11.11], [4.499, 4.921, 11.724], [1.044, 10.026, 9.368], [8.718, 7.313, 11.053], [4.566, 9.791, 5.278], [4.319, 6.324, 5.938], [0.604, 0.773, 12.321], [2.745, 5.601, 9.805], [6.579, 4.665, 21.874], [9.166, 2.912, 22.972], [3.916, 9.914, 22.965], [3.977, 3.682, 16.435], [9.168, 9.912, 22.97], [8.019, 1.165, 23.398], [5.17, 6.413, 21.389], [2.448, 6.414, 21.585], [1.332, 4.665, 21.876], [5.414, 9.937, 19.304], [3.913, 9.569, 17.923], [0.03, 1.72, 15.197], [9.165, 6.411, 22.972], [5.21, 4.668, 23.349], [6.646, 0.854, 13.31], [0.448, 4.674, 19.489], [-0.041, 8.167, 23.338], [3.056, 1.582, 17.011], [4.152, 7.354, 14.445], [1.332, 8.165, 21.869], [10.279, 10.33, 15.58], [8.018, 4.665, 23.4], [1.29, 1.231, 19.578], [-0.041, 4.66, 23.346], [9.284, 0.952, 18.877], [8.273, 6.309, 18.389], [7.532, 8.147, 17.676], [0.06, 9.965, 19.349], [3.447, 3.946, 18.279], [6.581, 8.16, 21.87], [0.926, 8.112, 19.822], [2.445, 2.917, 21.588], [6.458, 1.147, 19.744], [5.062, 2.537, 14.923], [2.556, 4.707, 15.705], [-0.079, 2.907, 21.39], [10.219, 6.553, 19.212], [7.7, 6.411, 21.578], [5.672, 4.934, 16.326], [5.166, 2.923, 21.389], [6.582, 1.165, 21.87], [2.445, 9.915, 21.577], [8.338, 0.941, 12.222], [5.208, 1.166, 23.337], [-0.065, 2.809, 18.919], [7.504, 1.455, 17.967], [8.019, 8.158, 23.398], [8.672, 8.183, 15.977], [7.694, 2.916, 21.584], [2.769, 8.168, 23.396], [5.858, 7.695, 16.583], [3.916, 2.916, 22.975], [0.341, 2.783, 16.94], [1.33, 1.164, 21.871], [6.503, 8.308, 19.628], [2.769, 1.163, 23.396], [8.547, 3.265, 18.388], [-0.082, 9.916, 21.385], [5.21, 8.165, 23.341], [0.285, 8.559, 16.468], [7.218, 4.64, 17.783], [2.768, 4.668, 23.406], [3.917, 6.415, 22.974], [4.176, 8.742, 15.975], [5.168, 9.91, 21.382], [6.774, 10.052, 17.77], [2.036, 5.554, 12.479], [6.408, 4.599, 19.616], [-0.076, 6.41, 21.392], [2.227, 8.545, 15.816], [-0.041, 1.16, 23.344], [7.692, 9.912, 21.588], [1.828, 1.417, 14.49], [0.369, 7.025, 14.898], [1.335, 9.946, 17.802], [5.894, 6.357, 14.863], [6.048, 1.182, 14.867], [2.771, 0.54, 18.223], [5.042, 10.339, 15.277], [7.619, 6.306, 13.807], [6.012, 2.786, 17.645], [2.554, 9.593, 13.22], [0.543, 6.622, 17.448], [9.423, 2.279, 11.162], [9.069, 7.731, 13.997], [0.507, 5.052, 16.012], [8.777, 4.657, 15.96], [0.427, 3.955, 14.086], [3.864, 1.031, 19.469], [8.436, 4.219, 13.942], [7.416, 1.36, 15.913], [4.854, 3.109, 19.407], [2.075, 7.67, 13.727], [9.459, 8.663, 18.311]]}, "run_times": ["melt and quench of 2 cells with the learned potential PET-MAD, 64 runs (166 atoms): 2,128 to 5,548 s each on 4 vCPUs (AMD EPYC, Intel Xeon).", "r²SCAN relaxation, 127 runs (166 atoms): 118 to 1,987 s each on 16 vCPUs (AMD EPYC, Intel Xeon).", "HSE06 single point, 4 runs (166 atoms): 522 to 996 s each on 16 vCPUs (AMD EPYC, Intel Xeon)."]}